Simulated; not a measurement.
{"formula": "K4Tl3ScO8", "space_group": "R-3m", "property": "relaxed structure and formation energy", "method": {"name": "r²SCAN", "program": "our DFT code", "known_error": "On oxides and halides in our tests, it missed measured formation enthalpies by 0.07 eV per atom and volumes by 1% on average. Its competing phases and elements may have used any of our builds. Put on one zero, their energies agreed within 0.13 meV per atom in nine of ten, but about one magnetic run in fifty ended in another state."}, "notes": ["A learned potential took the relaxation's first steps, and DFT finished it. No distortion of lower symmetry was looked for, except any that an order of spins or orbitals brings, so the crystal may be unstable against one.", "The values with spin–orbit coupling rest on a further run, with no atom moved. All the others leave it out. In our tests on six compounds, our DFT code and VASP differed by 0.01 eV per atom on average in the coupling's effect on the formation energy.", "The hull is built from a list of measured and predicted phases of these elements, in the same method. Most of those were relaxed by a learned potential and then loosely by DFT, which in a few left the potential's cell as it was.", "In our tests the cohesive energies of 22 transition metals missed by 0.4 eV per atom on average, and a compound carries its elements' errors in proportion.", "Without spin–orbit coupling, which lowers free atoms of Tl, Pb, Bi and Po, the cohesive energy is too high.", "A label such as K1 counts that element's sites, in the structure's order.", "The formation energy is relative to bcc K, hcp Tl, hcp Sc (ferromagnetic in r²SCAN, unlike the real metal; the moments lower that metal by about 40 meV per Sc atom) and O₂ molecules.", "Our list of phases has no other structure of this formula, so none was compared.", "The gap in r²SCAN is typically 20 to 30% too narrow, by our tests."], "caution": "Some of these results are doubtful; see the notes after them.", "structure": {"cell": {"a": 6.78, "c": 18.365}, "sites": [["K", "3a", 0, 0, 0], ["K", "9e", 0.5, 0, 0], ["Tl", "9d", 0.5, 0, 0.5], ["Sc", "3b", 0, 0, 0.5], ["O", "6c", 0, 0, 0.2314], ["O", "18h", 0.1574, 0.8426, 0.5636]], "relaxed_in": "r²SCAN", "before_relaxation": {"source": "a calculated one from the Alexandria database", "space_group": "R-3m", "cell": {"a": 6.88, "c": 18.586}, "sites": [["K", "3a", 0, 0, 0], ["K", "9e", 0.5, 0, 0], ["Tl", "9d", 0.5, 0, 0.5], ["Sc", "3b", 0, 0, 0.5], ["O", "6c", 0, 0, 0.2315], ["O", "18h", 0.1566, 0.8434, 0.5637]]}}, "values": {"formation_energy_eV_per_atom": -1.614, "energy_above_hull_meV_per_atom": 29, "cohesive_energy_eV_per_atom": 3.89, "band_gap_eV": 1.44, "density_g_per_cm3": 6.42, "volume_Å3_per_atom": 15.23, "magnetic_order": "none", "formation_energy_with_spin_orbit_eV_per_atom": -1.596, "band_gap_with_spin_orbit_eV": 1.43, "dimensions_of_bonding": 3, "is_polar": false, "nearest_neighbours_Å": {"Sc–O": 2.19, "Tl–O": 2.29, "K–O": 2.69}, "neighbours": {"K1": "6 O at 2.80 Å [KO₆ octahedron, angles 79 to 101°]", "K2": "6 O (4 at 2.69 and 2 at 2.71 Å) [KO₆ octahedron, angles 73 to 107°]", "Tl": "6 O (2 at 2.29 and 4 at 2.33 Å) [TlO₆ octahedron, angles 80 to 100°]", "Sc": "6 O at 2.19 Å [ScO₆ octahedron, angles 86 to 94°]", "O1": "3 Tl at 2.29 Å and 3 K at 2.71 Å", "O2": "1 Sc at 2.19 Å, 2 Tl at 2.33 Å and 3 K (2 at 2.69 and 1 at 2.80 Å)"}, "shortest_distances_of_other_pairs_Å": {"K–K": 3.39, "Tl–Tl": 3.39, "Tl–Sc": 3.39, "K–Tl": 3.63, "K–Sc": 3.63}, "lowest_mixture_of_other_formulas": [{"formula": "KTlO2", "space_group": "R-3m", "share_of_atoms": 0.75, "formation_energy_eV_per_atom": -1.182, "structure_is_from": "the Materials Project"}, {"formula": "KScO2", "space_group": "R-3m", "share_of_atoms": 0.25, "formation_energy_eV_per_atom": -3.025, "structure_is_from": "the Materials Project"}], "energy_above_that_mixture_meV_per_atom": 29}, "notes_on_the_results": {"notes": ["Through its 6 O, Tl shares edges with 4 Tl and 2 Sc. Through its 6 O, Sc shares edges with 6 Tl. That count leaves out K.", "No moments survive from a start with parallel spins.", "Whether the band gap is direct is left open, since the calculated cell is nearly 4 copies of a smaller one, whose bands it folds together."]}, "run_times": {"relaxation_and_ground_state": ["The learned potential PET-MAD, first guess at the structure, which DFT may not use (16 atoms): 8 s on 4 vCPUs (AMD EPYC).", "Our DFT code, r²SCAN single point, 3 runs (16 atoms): from 7 s (3×3×3 k-mesh) to 17 s (196 k-points) on 4 vCPUs (Intel Xeon), summing to 39 s.", "Our DFT code, r²SCAN relaxation (16 atoms, 50 k-points, 4 steps): 7 s on 4 vCPUs (AMD EPYC).", "Our DFT code, r²SCAN single point with band energies, 2 runs (16 atoms, 50 k-points): 7 s (bands at 32 k-points) and 11 s (bands at 6 k-points) on 4 vCPUs.", "Our DFT code, r²SCAN+SOC single point with band energies (16 atoms, 3×3×3 k-mesh, bands at 10 k-points): 11 s on 16 vCPUs (Intel Xeon).", "Together these used 7.7 vCPU-minutes."]}}